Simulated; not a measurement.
{"formula": "SrRh2(P2O7)2", "space_group": "P-1", "property": "relaxed structure and formation energy", "method": {"name": "r²SCAN", "program": "dft", "known_error": "On oxides and halides in our tests, it missed measured formation enthalpies by 0.07 eV per atom and volumes by 1% on average. Its competing phases and elements may have used any of our builds. Put on one zero, their energies agreed within 0.13 meV per atom in nine of ten, but about one magnetic run in fifty ended in another state."}, "notes": ["A learned potential took the relaxation's first steps, and DFT finished it. No distortion of lower symmetry was looked for, except any that an order of spins or orbitals brings, so the crystal may be unstable against one.", "The hull is built from a list of measured and predicted phases of these elements, in the same method. Most of those were relaxed by a learned potential and then loosely by DFT, which in a few left the potential's cell as it was.", "In our tests the cohesive energies of 22 transition metals missed by 0.4 eV per atom on average, and a compound carries its elements' errors in proportion.", "A label such as Rh1 counts that element's sites, in the structure's order.", "The formation energy is relative to fcc Sr (ferromagnetic in r²SCAN, unlike the real metal; the moments lower that metal by about 8 meV per Sr atom), fcc Rh, black P (measured enthalpies usually start from red P or else from white P, which lies higher) and O₂ molecules.", "Our list of phases has no other structure of this formula, so none was compared.", "In our tests on compounds of Rh, Ir, Pd, Pt or Au with oxygen or a halogen, the gap in r²SCAN was typically 30 to 50% narrower than HSE06's, which may itself be too wide."], "structure": {"cell": {"a": 4.785, "b": 7.136, "c": 7.758, "alpha": 91.18, "beta": 91.66, "gamma": 107.78}, "sites": [["Sr", "1a", 0, 0, 0], ["Rh", "1b", 0, 0, 0.5], ["Rh", "1e", 0.5, 0.5, 0], ["P", "2i", 0.0507, 0.6309, 0.7617], ["P", "2i", 0.3784, 0.7593, 0.3073], ["O", "2i", 0.0892, 0.3522, 0.0646], ["O", "2i", 0.1043, 0.8272, 0.677], ["O", "2i", 0.1759, 0.8901, 0.2968], ["O", "2i", 0.1789, 0.5404, 0.3488], ["O", "2i", 0.3377, 0.5852, 0.7839], ["O", "2i", 0.3969, 0.1974, 0.5471], ["O", "2i", 0.4986, 0.758, 0.124]], "relaxed_in": "r²SCAN", "before_relaxation": {"source": "a guess, made by putting other elements into another crystal's structure, and relaxing or resizing it with learned potentials", "space_group": "P-1", "cell": {"a": 4.78, "b": 7.134, "c": 7.742, "alpha": 91.22, "beta": 91.76, "gamma": 107.43}, "sites": [["Sr", "1a", 0, 0, 0], ["Rh", "1b", 0, 0, 0.5], ["Rh", "1e", 0.5, 0.5, 0], ["P", "2i", 0.0495, 0.6297, 0.7611], ["P", "2i", 0.3771, 0.7594, 0.3067], ["O", "2i", 0.09, 0.3534, 0.0643], ["O", "2i", 0.1003, 0.8266, 0.6786], ["O", "2i", 0.1725, 0.8896, 0.2953], ["O", "2i", 0.1801, 0.5411, 0.3498], ["O", "2i", 0.3367, 0.5829, 0.7823], ["O", "2i", 0.3982, 0.195, 0.5472], ["O", "2i", 0.4974, 0.7575, 0.1231]]}}, "values": {"formation_energy_eV_per_atom": -2.162, "energy_above_hull_meV_per_atom": 0, "cohesive_energy_eV_per_atom": 5.3, "band_gap_eV": 1.83, "gap_is_direct": false, "least_direct_gap_eV": 1.92, "density_g_per_cm3": 4.23, "volume_Å3_per_atom": 12.0, "magnetic_order": "none", "dimensions_of_bonding": 3, "is_polar": false, "nearest_neighbours_Å": {"P–O": 1.5, "Rh–O": 2.01, "Sr–O": 2.46}, "neighbours": {"Sr": "8 O at 2.46 to 2.89 Å [2 more O at 3.47 Å]", "Rh1 and Rh2": "6 O at 2.01 to 2.06 Å [RhO₆ octahedron, angles 85 to 95°]", "P1 and P2": "4 O at 1.50 to 1.61 Å", "O1, O3 and O7": "1 P at 1.54 to 1.55 Å, 1 Rh at 2.01 to 2.06 Å (P–O–Rh 122 to 127°) and 1 Sr at 2.46 to 2.71 Å", "O2": "1 P at 1.51 Å, 1 Rh at 2.01 Å (P–O–Rh 151°) and 1 Sr at 2.89 Å", "O4": "2 P at 1.59 and 1.61 Å (134° apart)", "O5 and O6": "1 P at 1.50 to 1.51 Å and 1 Rh at 2.01 Å (P–O–Rh 127 to 135°)"}, "shortest_distances_of_other_pairs_Å": {"Sr–Rh": 3.64}, "lowest_mixture_of_other_formulas": [{"formula": "RhPO4", "space_group": "Imma", "share_of_atoms": 0.571, "formation_energy_eV_per_atom": -1.72, "structure_is_from": "the Materials Project"}, {"formula": "SrP2O6", "space_group": "P2_1/c", "share_of_atoms": 0.429, "formation_energy_eV_per_atom": -2.736, "structure_is_from": "the Materials Project"}], "energy_above_that_mixture_meV_per_atom": -7}, "notes_on_the_results": {"notes": ["Through its 8 O, Sr shares edges with 4 Rh and 2 P, and corners with 4 P. Through its 6 O, each Rh shares edges with 2 Sr, and corners with 6 P. Through its 4 O, P1 shares an edge with 1 Sr, and corners with 3 Rh and 1 P (P–O–P 134°). Through its 4 O, P2 shares corners with 2 Sr, 3 Rh and 1 P (P–O–P 134°).", "The relaxed crystal is itself among the listed phases, one built by analogy with a form of SrFe₂P₄O₁₄.", "No moments survive from a start with parallel spins.", "The band gap is indirect, from the zone-boundary point k = (0.5, 0, −0.5) to Γ. The least direct gap lies at the zone-boundary point k = (0.5, 0, −0.5). Here k is in the reciprocal axes of the conventional cell."]}, "run_times": {"relaxation_and_ground_state": ["The learned potential PET-MAD, first guess at the structure, which DFT may not use (21 atoms): 12 s on 4 vCPUs (AMD EPYC).", "r²SCAN single point, 2 runs (21 atoms): 8 s (48 k-points, spin-polarised) and 14 s (168 k-points) on 16 vCPUs (AMD EPYC).", "r²SCAN relaxation (21 atoms, 48 k-points, 6 steps): 9 s on 16 vCPUs (AMD EPYC).", "r²SCAN single point with band energies, 3 runs (21 atoms, 48 k-points): from 8 s (bands at 30 k-points) to 20 s (bands at 155 k-points) on 16 vCPUs (AMD EPYC), summing to 36 s.", "Together these used 19 vCPU-minutes."]}}